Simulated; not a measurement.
{"formula": "MnPt6Cu", "space_group": "P4/mmm", "property": "electric field gradients and quadrupole couplings", "method": {"name": "r²SCAN", "program": "dft", "known_error": "These runs use the DFT code's usual PAW data, as the ground state did."}, "notes": ["The gradients are for atoms at rest. Vzz is the tensor's principal value of largest size. A coupling is the size of eQVzz/h, for the isotope's tabulated quadrupole moment Q (Stone, IAEA, INDC(NDS)-0833, 2021). A site's number counts its element's sites in the structure's order.", "Spin–orbit coupling is left out, which can move the gradients at and beside Pt. In our tests it moved some heavy elements' by next to nothing, and Bi's in Bi₂Se₃ by over half.", "The gradients are those of the magnetic state, whose order, uneven filling of the orbitals or slight distortion can give a site a gradient or an asymmetry that the structure's symmetry forbids. Where it makes a site's atoms differ, the largest is given. An NQR line leaves out the hyperfine field of that order, which would split it.", "The remaining notes are on the crystal's structure and ground state.", "r²SCAN can give a metal moments that are too large, or that the real one lacks, and can choose the wrong order."], "caution": "Some of these results are doubtful; see the notes after them.", "structure": {"cell": {"a": 3.89, "c": 7.764}, "sites": [["Mn", "1a", 0, 0, 0], ["Pt", "1c", 0.5, 0.5, 0], ["Pt", "1d", 0.5, 0.5, 0.5], ["Pt", "4i", 0, 0.5, 0.2524], ["Cu", "1b", 0, 0, 0.5]], "relaxed_in": "r²SCAN", "starting_structure": "a calculated one from the Alexandria database"}, "values": {"sites": {"Mn": {"Vzz_1e21_V_per_m2": -0.34, "asymmetry": 0.0, "isotope": "55Mn", "quadrupole_coupling_size_MHz": 2.68, "highest_NQR_line_MHz": 0.804}, "Pt1": {"Vzz_1e21_V_per_m2": -5.58, "asymmetry": 0.0, "Vzz_axis": "along c"}, "Pt2": {"Vzz_1e21_V_per_m2": -3.64, "asymmetry": 0.0, "Vzz_axis": "along c"}, "Pt3": {"Vzz_1e21_V_per_m2": -4.27, "asymmetry": 0.02, "Vzz_axis": "at right angles to c"}, "Cu": {"Vzz_1e21_V_per_m2": 0.39, "asymmetry": 0.0, "isotope": "63Cu", "quadrupole_coupling_size_MHz": 2.09, "highest_NQR_line_MHz": 1.04}}}, "ground_state": {"method": "r²SCAN", "program": "dft", "energy_above_hull_meV_per_atom": 1, "magnetic_order": "antiferromagnetic"}, "notes_on_the_results": {"notes": ["By Löwdin's projections in the DFT code, Pt1's d orbitals hold 9.02 electrons, and dxy + dx²−y² − (dxz + dyz)/2 − dz² is +0.09, with z along the axis of Vzz; Pt2's d orbitals hold 8.99 electrons, and dxy + dx²−y² − (dxz + dyz)/2 − dz² is +0.10, with z along the axis of Vzz; Pt3's d orbitals hold 9.01 electrons, and dxy + dx²−y² − (dxz + dyz)/2 − dz² is +0.10, with z along the axis of Vzz. These counts move charge from anions to cations, so they compare only between sites with like neighbours, and to about 0.03 electron. A positive imbalance makes Vzz more positive, but uneven p orbitals, which aren't counted, often outweigh it.", "The gradient at Pt1, Pt2 and Pt3 is what is left of large parts that cancel.", "At Mn and Cu, a coarser mesh of k-points may change the gradient by up to a quarter, or by 0.04 × 10²¹ V/m² where it is small.", "We haven't compared a gradient at Pt1, Pt2 and Pt3 with measurement, so the known error doesn't cover it.", "The remaining notes are on the crystal's structure and ground state.", "Learned potentials relaxed some other structures of this formula and put them higher, and DFT didn't calculate them, so one may still be lower."]}, "run_times": {"this_property": ["r²SCAN single point with electric field gradients (16 atoms, 768 k-points, spin-polarised): 2.8 min on 16 vCPUs (Intel Xeon).", "r²SCAN single point with electric field gradients on a coarser k-mesh as a check (16 atoms, 392 k-points, spin-polarised): 2.9 min on 4 vCPUs (Intel Xeon).", "r²SCAN single point (16 atoms, 392 k-points, spin-polarised): 47 s on 16 vCPUs (AMD EPYC).", "Together these used 68 vCPU-minutes."]}}